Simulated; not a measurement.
{"formula": "RuIn3", "space_group": "P4_2/mnm", "property": "elastic stiffness", "method": {"name": "r²SCAN, from the stresses under strains of about 1% with the atoms relaxed, at 0 K", "program": "dft", "known_error": "In our tests of r²SCAN on semiconductors and insulators without moments, the bulk modulus was typically 6% from the measured one (167 crystals), and the shear modulus 4%, mostly too high (57)."}, "notes": ["The constants are the independent ones, in Voigt's notation, with x along a and y in the plane of a and b.", "The first three moduli are a polycrystal's, as Hill's means of Reuss's and Voigt's bounds, and they give the sound speeds and the Debye temperature. The hydrostatic bulk modulus is a single crystal's, in the limit of zero pressure. The minimum conductivity is Cahill's estimate of what vibrations alone would carry in the same solid fully disordered, at high temperature, and isn't the crystal's.", "An elastically stable crystal can still have unstable vibrations.", "The remaining notes are on the crystal's structure and ground state.", "In an intermetallic compound, boride, carbide or silicide of a transition metal, the gap in r²SCAN can be too wide as well as too narrow."], "values": {"bulk_modulus_GPa": 94.4, "shear_modulus_GPa": 53.6, "young_modulus_GPa": 135, "poisson_ratio": 0.26, "elastically_stable": true, "elastic_constants_GPa": {"C11": 165, "C12": 63.9, "C13": 69.1, "C33": 122, "C44": 65.8, "C66": 63.1}, "density_g_per_cm3": 8.22, "hydrostatic_bulk_modulus_GPa": 93.5, "bulk_modulus_bounds_GPa": [93.5, 95.2], "shear_modulus_bounds_GPa": [51.5, 55.6], "universal_anisotropy_index": 0.42, "bulk_over_shear_modulus": 1.76, "young_moduli_along_x_y_z_GPa": [121, 121, 80.1], "linear_compressibilities_along_x_y_z_per_TPa": [2.87, 2.87, 4.96], "longitudinal_sound_speed_km_per_s": 4.49, "transverse_sound_speed_km_per_s": 2.55, "mean_sound_speed_km_per_s": 2.84, "debye_temperature_K": 299, "minimum_lattice_thermal_conductivity_W_per_m_K": 0.67}, "measured": ["The measured Debye temperature is 258 K, from the low-temperature heat capacity, on a single crystal (Bogdanov et al., arXiv:cond-mat/0703563, 2007).", "Measured: Debye temperature 258 K (single crystal, calorimetric, specific heat)."], "structure": {"cell": {"a": 7.022, "c": 7.298}, "sites": [["Ru", "4f", 0.156, 0.156, 0], ["In", "4c", 0, 0.5, 0], ["In", "8j", 0.3448, 0.3448, 0.2636]], "relaxed_in": "r²SCAN", "starting_structure": "a calculated one from the Materials Project"}, "ground_state": {"method": "r²SCAN", "program": "dft", "energy_above_hull_meV_per_atom": 0, "magnetic_order": "none"}, "notes_on_the_results": {"notes": ["The remaining notes are on the crystal's structure and ground state.", "The crystal's relaxation began in space group P-4n2 with 16 atoms in the primitive cell, and ended within 0.03 Å of the higher symmetry of space group P4_2/mnm."]}, "run_times": {"this_property": ["r²SCAN relaxation in a fixed cell for the elastic constants, 4 runs (16 atoms, 8×8×8 k-mesh): from 2.5 min (3 steps) to 5.1 min (4 steps) on 16 vCPUs (Intel Xeon), summing to 16 min."]}}